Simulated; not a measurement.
{"formula": "TcCl2F5", "space_group": "P-1", "property": "orbital make-up of the electronic states", "method": {"name": "r²SCAN+rVV10, with Löwdin's projections of the states", "program": "our DFT code", "known_error": "In our tests on 61 crystals, our DFT code and VASP agreed within 0.05 eV on a centre and 1 point on a share nine times in ten, but another choice of orbitals often changes a share by 10 to 60% of itself, and typically moves a centre by 0.1 eV, or by 0.3 for an early metal's d and 0.7 for a metal's p."}, "notes": ["Our DFT code projects the states on free atoms' orbitals, made orthogonal by Löwdin's method, and our own script averages over energy, so counts and shares are approximate.", "A shell's centre is the mean energy of the middle 80% of its filled states, over all its element's atoms, and its marks are the means around their 10% and 90% points. Its count includes its share of the bonds, so a formally empty shell has one too.", "What a shell has below the lowest energy that is counted, as in the 2s bands of N, O and F, is left out, so its count can be short.", "Energies are from the valence-band top, and states are counted down to −12 eV. A shell may have gaps between its marks, so its centre is a mean and needn't be a level. Weight in a distant band can pull a mark far out, and the centre too.", "The shares of the highest filled and the lowest empty state are means over any states that are degenerate with them. Those within 0.3 eV can differ, since a flatter band nearby can outweigh that state.", "The rest of the states lies in shells that aren't named, such as most elements' outer s, or in no orbital, as between the atoms. Most metals' empty p shells aren't projected on, so their neighbours' counts and shares take in part of that weight.", "The remaining notes are on the crystal's structure and ground state.", "Without a U, the gap in r²SCAN+rVV10 of a compound with moments on an open d shell can be several times too narrow.", "r²SCAN+rVV10 can choose the wrong magnetic order, or give one to a crystal that really has none."], "caution": "The crystal's structure or ground state is in some doubt; see the notes after the results.", "structure": {"cell": {"a": 3.952, "b": 6.223, "c": 6.892, "alpha": 81.24, "beta": 71.49, "gamma": 69.01}, "sites": [["Tc", "1a", 0, 0, 0], ["Cl", "2i", 0.3382, 0.4644, 0.6347], ["F", "1d", 0.5, 0, 0], ["F", "2i", 0.1482, 0.6833, 0.0351], ["F", "2i", 0.1679, 0.9742, 0.7209]], "relaxed_in": "r²SCAN+rVV10", "starting_structure": "a calculated one from the Alexandria database"}, "values": {"filled_shells": {"Tc 4d": {"electrons_per_atom": 4.3, "centre_eV": -4.85, "lower_mark_eV": -7.5, "upper_mark_eV": -0.6}, "Cl 3p": {"electrons_per_atom": 4.8, "centre_eV": -2.14, "lower_mark_eV": -5.0, "upper_mark_eV": -0.1}, "F 2p": {"electrons_per_atom": 5.4, "centre_eV": -4.61, "lower_mark_eV": -6.9, "upper_mark_eV": -3.1}}, "shares_within_0.3_eV_of_the_valence_band_top_percent": {"Cl 3p": 95, "Tc 4d": 3, "F 2p": 2, "the rest": 1}, "shares_within_0.3_eV_of_the_conduction_band_bottom_percent": {"Tc 4d": 53, "F 2p": 36, "Cl 3p": 10, "the rest": 1}, "shares_of_the_highest_filled_state_percent": {"Cl 3p": 96, "F 2p": 3}, "shares_of_the_lowest_empty_state_percent": {"Tc 4d": 59, "F 2p": 38, "Cl 3p": 1, "the rest": 2}}, "ground_state": {"method": "r²SCAN+rVV10", "program": "our DFT code", "energy_above_hull_meV_per_atom": 31, "magnetic_order": "antiferromagnetic"}, "notes_on_the_results": {"notes": ["The remaining notes are on the crystal's structure and ground state.", "Started from a learned potential's guess instead, DFT relaxes the crystal into another form, with space group P-1 and 18.49 Å³ per atom, which is 5 meV per atom lower."]}, "run_times": {"this_property": ["Our DFT code, r²SCAN+rVV10 single point with density of states (16 atoms, 100 k-points, 720-point k-mesh for the density of states, spin-polarised): 32 s on 16 vCPUs (AMD EPYC)."]}}